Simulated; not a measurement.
{"formula": "Sc4NiPt3", "space_group": "Pmmm", "property": "Bader charges", "method": {"name": "r²SCAN, with Bader's analysis of the density", "program": "our DFT code", "known_error": "In our tests on over 100 crystals, our DFT code's and VASP's mean charges of an element differed by 0.01 e in the median, and by about 0.3 e at most, in perchlorates, where our DFT code's match a calculation with all the electrons."}, "notes": ["Sites are numbered by element in the order of the structure's list, and are given only where an element's atoms differ by 0.05 e or more.", "A Bader charge is not an oxidation state: in a salt it's usually smaller, and in an alloy it also counts how the atoms share the space.", "Our own script averages the atoms' charges, and gives any maximum of the density on a bond between two like atoms of a non-metal or metalloid to those atoms.", "Electrons between the atoms, as in an electride, count as an atom's unless the density has a maximum there.", "The values leave out spin–orbit coupling."], "caution": "The crystal's structure or ground state is in some doubt; see the notes after the results.", "values": {"mean_charges_e": {"Sc": 1.64, "Ni": -1.24, "Pt": -1.77}, "charges_of_unlike_sites_e": {"Sc1": 1.6, "Sc2": 1.68, "Sc3": 1.63, "Pt1": -1.66, "Pt2": -1.82}, "mean_basin_volumes_Å3": {"Sc": 10.3, "Ni": 20.1, "Pt": 25.6}}, "structure": {"cell": {"a": 3.27, "b": 4.593, "c": 9.179}, "sites": [["Sc", "1a", 0, 0, 0], ["Sc", "1c", 0, 0, 0.5], ["Sc", "2r", 0, 0.5, 0.2426], ["Ni", "1f", 0.5, 0.5, 0], ["Pt", "1h", 0.5, 0.5, 0.5], ["Pt", "2s", 0.5, 0, 0.2478]], "relaxed_in": "r²SCAN", "starting_structure": "a calculated one from the Alexandria database"}, "ground_state": {"method": "r²SCAN", "program": "our DFT code", "energy_above_hull_meV_per_atom": 13, "magnetic_order": "none"}, "notes_on_the_results": {"notes": ["The remaining notes are on the crystal's structure and ground state.", "Another structure of this formula, one built by analogy with a form of LiSc₄Pt₃, in space group I4/mmm, lies 10 meV per atom below the crystal."]}, "run_times": {"this_property": ["Our DFT code, r²SCAN single point with Bader charges (8 atoms, 616 k-points): 31 s on 4 vCPUs (AMD EPYC)."]}}